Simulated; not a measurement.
{"defect": "interstitial C", "place": "1.9 Å into the amorphous Al₂O₃ from interface 2, amorphous In₃GaZn₂O₈ over amorphous Al₂O₃", "stack": "amorphous Al₂O₃ on amorphous In₃GaZn₂O₈", "series": ["interstitial C in a stack of amorphous Al₂O₃ on amorphous In₃GaZn₂O₈, by its depth at interface 2, amorphous In₃GaZn₂O₈ over amorphous Al₂O₃"], "model": "The clean cell has 270 atoms and is 11.0 × 11.0 Å in the plane. It repeats 15 Å of amorphous In₃GaZn₂O₈ and 12 Å of amorphous Al₂O₃, with no vacuum. The periodic stack has 15 Å of amorphous In₃GaZn₂O₈ and 12 Å of amorphous Al₂O₃, with two abrupt interfaces and no hydrogen. Both glasses were melted and quenched together, with walls to keep their cations from mixing, on the learned potential NEP89, and then annealed on the learned potential PET-MAD, while a restraint kept the layers from polarising along the normal. This one was chosen from 8 that r²SCAN relaxed, by their energies, gaps, built-in fields and odd coordinations. It was quenched as InGaZnO₄, and In then replaced half of the Ga, evenly in depth and on the sites with more neighbours. r²SCAN aged it by keeping whichever of 882 local disturbances lowered it, and relaxed its atoms and its period at a fixed area. The glass rearranged on that replacement, with atoms moving by up to 2.1 Å, so a site may have other neighbours than in the InGaZnO₄ stack. It is one model of many possible local structures.", "method": "Plane-wave PAW DFT in our DFT code, with waves that fade out about a cutoff of 510 eV and end at 561, the one k-point (¼, ¼, ¼) and 0.01 eV of Gaussian smearing. The meta-GGA r²SCAN and the screened hybrid HSE06 each relaxed all the atoms, at a fixed lattice. The learned potential PET-MAD, which knows no charge, relaxed 120 starts near this site and proposed 32 forms. Rough neutral single points, and then the relaxed states' orbitals, suggested which charges could be stable with the Fermi level between about -0.4 and 3.9 eV on HSE06's scale below. No charge past ±4 was tried, nor past ±2 in a cell that differs from the clean one only by an O atom or an added H. r²SCAN relaxed the likeliest forms, and some that were built by rule, with the charge +4, +3, +2, +1, 0, −1 or −2. In each charge that it held, it also relaxed any new form among the lowest two that another learned potential found from those forms and 32 or more distortions. That search had two rounds, whose starts and forms are counted together, repeats included. The second had more and other distortions, and handed up to twice as many forms to r²SCAN. In the end, in the model of the images, one Gaussian and its dipole were replaced, unless that gave a lower energy, by three Gaussian charges of either sign, at the defect's centre and 4 Å above and below it, which add up to its own and are fitted to the far atoms' potential. The forms were then ranked again. HSE06 relaxed the lowest of them and further starts, with the charge +4, +3, +2, +1 or 0. Each charge's lowest state was then solved again, in every functional, with a free spin and a search for lower electronic states. A charge counts only if it stays at the defect. Its periodic images are removed by this study's own solution of Komsa and Pasquarello's model, with a Gaussian charge and a fitted dipole between layers of calculated permittivity, lined up at the far atoms. As a check, HSE06 relaxed each state again in a cell of twice the area, without that search. A layer's band edges are calculated apart, in the same functional on a k-mesh, and lined up by the potential at its inner atoms. They are the bulk material's, and lack a thin layer's confinement, though a monolayer's are those of the lone sheet. A crystal's have r²SCAN's shift from spin–orbit coupling, which nothing else has, and a glass's lie in the tails of its bands. No energy has vibrations or temperature.", "known_errors": "Against 10 measured levels of dangling bonds at Si and SiC under SiO₂, HSE06 was 0.58 eV off on average (28% of the gap). That failed our check, as it did no better between like cases than predicting no change. On Si its +1/0 levels were on average 0.31 eV too low (28%), and its 0/−1 levels 0.13 eV too high (12%). On SiC those of a C adatom over a second-layer C, which may not be the measured centre, were 2.01 eV too high (62%). Against 46 measured levels of main-group defects in bulk crystals, placed in the middle of such stacks' channels, HSE06 gave a value for 43, and was 0.13 eV off on average (7% of the gap). That missed our marks, but beat predicting no change between like cases. Against 24 measured levels of transition metals placed likewise, HSE06 was 0.18 eV off on average (13% of the gap). That passed our check. Against 9 measured levels in insulators, which are less surely assigned, HSE06 gave a value for 7, and was 0.54 eV off on average (8% of the insulator's calculated gap), mostly too low. That missed our marks, but beat predicting no change between like cases. Against 36 measured valence offsets at insulators, HSE06 was 0.73 eV off on average (36% of their size), mostly too low. That missed our marks, but beat predicting no change between like cases. HSE06's isotropic hyperfine couplings were a median of 22% from 9 measured ones. That missed our marks, but beat predicting no change between like cases. A 4×4 k-mesh moved r²SCAN's formation energies of seven defects by up to 0.03 eV (about 1%) in a stack on Si that is 12 Å wide, and a Si vacancy's by 0.18 eV (about 5%) in one of 11 Å. The search for forms had one round unless the method says two, and it can miss a lower one, above all in a glass. After one round, a harder search put some charge over 0.1 eV lower in r²SCAN in 18 of 70 random defects, by 0.55 eV on average (19% of those formation energies) and up to 1.3. After two, a third round did so in 8 of 50 others, by 0.47 eV on average (23% of those formation energies) and up to 1.0. A state with fewer than two unpaired electrons had our DFT code's light search for lower electronic states, and its standard one lowered none of 180 such states. In 139 defects, VASP's r²SCAN levels on the same structures differed by 0.02 eV on average (0.8% of the first layer's HSE06 gap).", "notes": ["In HSE06 these atoms have left their sites in the clean stack, by up to 1.6 Å: in charge +1 and 0, O73. The energies and levels of such a charge include that rearrangement.", "In HSE06's charge +4 the stack has rebonded well beyond the defect, and an atom over 5 Å away has moved by over 1 Å. Its energy and levels include that rearrangement.", "In HSE06's charge +4 the atoms that have moved or rebonded reach nearly or right across the cell, so that form may need its own periodic images. A cell of twice the area gave no check of it.", "In HSE06 the far atoms' potential fits the model of charge +4 poorly, so its correction is less sure.", "The defect may have further levels in its own layer's wider gap, since a charge whose orbital lies in the bands of amorphous In₃GaZn₂O₈ can't be kept on it here.", "At a level outside the gap of amorphous In₃GaZn₂O₈, one of the two charges would in time give its carrier to those bands. It stays at the defect here, since this thin cell's gap is wider or its own atoms hold it."], "conventions": "Edges, levels and orbitals count from each functional's own valence edge of amorphous In₃GaZn₂O₈, where that layer comes nearest to the defect. A formation energy has the Fermi level there, and exchanges atoms with graphite. A solid element has its r²SCAN structure, a dense k-mesh, and no spin unless it's Cr, Mn, Fe, Co or Ni. Atoms keep their numbers in the clean stack. The near atoms' places count from the defect's centre, with z across the layers. Each is at its periodic image nearest that, so a bond may cross the cell's edge. An IAO charge is an atom's charge in our DFT code's intrinsic atomic orbitals. A distortion includes any shift of whole layers against each other, which so small a cell can exaggerate.", "band_edges_eV": {"HSE06": {"amorphous In₃GaZn₂O₈": {"valence": 0.0, "conduction": 2.26}, "amorphous Al₂O₃": {"valence": -0.42, "conduction": 5.02}}, "HISS": {"amorphous In₃GaZn₂O₈": {"valence": 0.0, "conduction": 3.19}, "amorphous Al₂O₃": {"valence": -0.51, "conduction": 6.0}}, "TASK": {"amorphous In₃GaZn₂O₈": {"valence": 0.0, "conduction": 2.07}, "amorphous Al₂O₃": {"valence": -0.54, "conduction": 5.58}}, "r²SCAN": {"amorphous In₃GaZn₂O₈": {"valence": 0.0, "conduction": 1.18}, "amorphous Al₂O₃": {"valence": -0.42, "conduction": 3.96}}}, "lowest held charges as the Fermi level rises through the gap of amorphous In₃GaZn₂O₈": {"HSE06": ["+4"], "HISS": ["+4"], "TASK": ["+4", "+2"], "r²SCAN": ["+4"]}, "charge_transition_levels": [{"charges": "+4/+3", "eV": {"HSE06": 4.38, "HISS": 5.02, "TASK": 3.24, "r²SCAN": 3.33}, "against amorphous In₃GaZn₂O₈": {"over the conduction edge": ["HSE06", "HISS", "TASK", "r²SCAN"]}, "in_HSE06": {"both_charges_can_be_the_lowest": false, "mass_weighted_distortion_angstrom_root_u": 21.2, "note": "The two charges differ in their bonds, so the distortion and any relaxation energy include that rebonding, which may have a barrier.", "note_on_the_distortion": "Its largest move is O121's, about 6 Å from the defect, and may be a rearrangement of the stack's own. The atoms within 5 Å of the defect give 12.9 Å√u.", "from the edges of amorphous In₃GaZn₂O₈, eV": {"over_valence": 4.38, "under_conduction": -2.12}, "from the edges of amorphous Al₂O₃, eV": {"over_valence": 4.8, "under_conduction": 0.64}, "at the fixed atoms of charge +3": {"vertical_level_eV": -0.47, "relaxation_energy_eV": 4.85}}}, {"charges": "+4/+2", "eV": {"HSE06": 2.69, "HISS": 3.28, "TASK": 1.66, "r²SCAN": 1.71}, "against amorphous In₃GaZn₂O₈": {"over the conduction edge": ["HSE06", "HISS", "r²SCAN"], "in the gap": ["TASK"]}, "in_HSE06": {"both_charges_can_be_the_lowest": true, "mass_weighted_distortion_angstrom_root_u": 22.0, "note": "The two charges differ in their bonds, so the distortion and any relaxation energy include that rebonding, which may have a barrier.", "from the edges of amorphous In₃GaZn₂O₈, eV": {"over_valence": 2.69, "under_conduction": -0.43}, "from the edges of amorphous Al₂O₃, eV": {"over_valence": 3.11, "under_conduction": 2.33}}}, {"charges": "+3/+2", "eV": {"HSE06": 1.0, "HISS": 1.53, "TASK": 0.08, "r²SCAN": 0.09}, "against amorphous In₃GaZn₂O₈": {"in the gap": ["HSE06", "HISS", "TASK", "r²SCAN"]}, "in_HSE06": {"both_charges_can_be_the_lowest": false, "mass_weighted_distortion_angstrom_root_u": 6.9, "note": "The two charges differ in their bonds, so the distortion and any relaxation energy include that rebonding, which may have a barrier.", "from the edges of amorphous In₃GaZn₂O₈, eV": {"over_valence": 1.0, "under_conduction": 1.27}, "from the edges of amorphous Al₂O₃, eV": {"over_valence": 1.42, "under_conduction": 4.02}, "eV in a cell of twice the area": 0.99}}, {"charges": "+2/+1", "eV": {"HSE06": 4.67, "HISS": 5.41, "TASK": 3.56, "r²SCAN": 3.62}, "against amorphous In₃GaZn₂O₈": {"over the conduction edge": ["HSE06", "HISS", "TASK", "r²SCAN"]}, "in_HSE06": {"both_charges_can_be_the_lowest": false, "mass_weighted_distortion_angstrom_root_u": 21.7, "note": "The two charges differ in their bonds, so the distortion and any relaxation energy include that rebonding, which may have a barrier.", "from the edges of amorphous In₃GaZn₂O₈, eV": {"over_valence": 4.67, "under_conduction": -2.4}, "from the edges of amorphous Al₂O₃, eV": {"over_valence": 5.08, "under_conduction": 0.35}, "at the fixed atoms of charge +1": {"vertical_level_eV": 0.35, "relaxation_energy_eV": 4.32}, "eV in a cell of twice the area": 4.52}}, {"charges": "+2/0", "against amorphous In₃GaZn₂O₈": {"over the conduction edge": ["HSE06", "HISS", "TASK", "r²SCAN"]}, "in_HSE06": {"both_charges_can_be_the_lowest": true, "mass_weighted_distortion_angstrom_root_u": 21.1, "note": "The two charges differ in their bonds, so the distortion and any relaxation energy include that rebonding, which may have a barrier.", "from the edges of amorphous In₃GaZn₂O₈, eV": {"under_conduction": -1.22}, "from the edges of amorphous Al₂O₃, eV": {"over_valence": 3.9}, "eV in a cell of twice the area": 3.42}}, {"charges": "+1/0", "against amorphous In₃GaZn₂O₈": {"over the conduction edge": ["HSE06", "r²SCAN"], "in the gap": ["HISS", "TASK"]}, "in_HSE06": {"both_charges_can_be_the_lowest": false, "mass_weighted_distortion_angstrom_root_u": 9.1, "note": "The two charges differ in their bonds, so the distortion and any relaxation energy include that rebonding, which may have a barrier.", "from the edges of amorphous In₃GaZn₂O₈, eV": {"under_conduction": -0.04}, "from the edges of amorphous Al₂O₃, eV": {"over_valence": 2.72, "under_conduction": 2.72}, "at the fixed atoms of charge 0": {"vertical_level_eV": 0.61, "relaxation_energy_eV": 1.69}, "eV in a cell of twice the area": 2.32}}], "U = E(q+1) + E(q−1) − 2E(q), in eV, by q": {"+3": {"HSE06": -3.38, "TASK": -3.16, "r²SCAN": -3.24}, "+2": {"HSE06": 3.67, "HISS": 3.87, "TASK": 3.48, "r²SCAN": 3.53}}, "charge_states": [{"charge": "+4", "formation_energy_eV": {"HSE06": -7.8, "HISS": -10.04, "r²SCAN": -3.99}, "in_HSE06": {"net_spin_moment_mu_B": 0, "atoms": [{"atom": "C271", "bonds_angstrom": {"O123": 1.262, "O118": 1.275, "O69": 1.297}, "bond_angles_degrees": [117.4, 120.2, 122.4], "iao_charge": 0.76}, {"atom": "In9", "bonds_angstrom": {"O128": 2.034, "O93": 2.119, "O121": 2.145, "O89": 2.239, "O92": 2.297, "O97": 2.446}, "iao_charge": 1.26, "iao_charge_in_the_clean_stack": 1.19}, {"atom": "O96", "bonds_angstrom": {"Al143": 1.767, "In19": 2.098, "Ga5": 2.151, "In27": 2.336}, "bond_angles_degrees": [94.5, 100.4, 107.5, 110.9, 118.2, 122.0], "iao_charge": -0.83, "iao_charge_in_the_clean_stack": -0.83}, {"atom": "In26", "bonds_angstrom": {"O93": 2.05, "O80": 2.073, "O87": 2.18, "O76": 2.189, "O198": 2.247}, "iao_charge": 1.25, "iao_charge_in_the_clean_stack": 1.22}, {"atom": "O69", "bonds_angstrom": {"C271": 1.297, "Al170": 2.156, "In27": 2.217}, "bond_angles_degrees": [105.9, 111.9, 116.4], "iao_charge": -0.52, "iao_charge_in_the_clean_stack": -0.86}, {"atom": "In27", "bonds_angstrom": {"O257": 2.116, "O116": 2.12, "O69": 2.217, "O198": 2.294, "O96": 2.336, "O120": 2.389}, "iao_charge": 1.22, "iao_charge_in_the_clean_stack": 1.23}, {"atom": "O118", "bonds_angstrom": {"C271": 1.275, "Al191": 1.964}, "bond_angles_degrees": [120.9], "iao_charge": -0.53, "iao_charge_in_the_clean_stack": -0.87}, {"atom": "In28", "bonds_angstrom": {"O114": 2.02, "O76": 2.047, "O214": 2.088, "O77": 2.096}, "bond_angles_degrees": [90.6, 95.8, 97.0, 108.0, 127.6, 142.9], "iao_charge": 1.28, "iao_charge_in_the_clean_stack": 1.25}], "new_bonds_angstrom": {"In9–O121": 2.15, "In23–O127": 2.24, "In27–O96": 2.34, "In27–O120": 2.39, "In33–O242": 2.33, "In34–O110": 2.39, "Zn48–O67": 2.03, "O69–C271": 1.3, "O71–Al191": 2.06, "O73–Al181": 2.19, "O93–Al170": 1.79, "O118–C271": 1.28, "O123–C271": 1.26, "O134–Al171": 2.06, "O139–Al175": 2.09, "Al162–O223": 2.01}, "broken_bonds_angstrom": {"In9–O96": 3.32, "In26–O69": 3.06, "In28–O94": 3.51, "In33–O67": 3.31, "Zn48–O93": 3.81, "O79–Al174": 2.39, "O118–Al143": 3.0, "O123–Al142": 3.16, "O123–Al162": 2.69, "O124–Al152": 2.68, "O134–Al179": 2.39, "Al150–O236": 2.59, "Al165–O222": 2.85, "Al176–O223": 2.65}, "largest_move_of_a_host_atom_angstrom": {"within 5 Å": 1.31, "beyond": 1.37}, "included_correction_for_periodic_images_eV": 1.15, "near_atoms_angstrom": {"O73": [0.59, 0.33, 0.01], "Al166": [-0.6, 1.56, -0.11], "Al160": [2.0, -0.63, -0.07], "O118": [-0.93, -2.09, 0.23], "O123": [-2.2, -0.5, -0.66], "C271": [-1.97, -1.36, 0.24], "O255": [-0.13, -1.28, -2.31], "O139": [-1.33, 1.57], "Al181": [1.7, 1.64, 1.37], "O209": [-1.91, 1.74, 1.02], "O208": [0.54, 0.58], "O135": [0.89, 0.77, 2.64], "O89": [1.92, -1.86, 1.21], "Al175": [-1.63, -0.35, -2.49], "Al191": [-0.2, -2.79, -1.46], "O194": [3.03, 0.64, 0.64], "Ga5": [1.02, -1.13, 2.81], "O244": [2.53, -1.43, -1.55], "O69": [-2.8, -1.51, 1.22], "O257": [-0.83, -1.06, 3.28], "O96": [0.52, -3.21], "Al143": [1.28, -3.86, 1.24], "In27": [-1.79, -2.85], "O114": [2.68, 2.93, 2.11], "O80": [-3.4, 1.5, 2.98], "O121": [2.57, -1.36, 3.84], "In9": [3.74, -2.43, 2.38], "Al170": [-4.77, -2.22, 0.71], "O120": [-1.99, -4.77, 1.27], "O97": [4.58, -2.81, 0.12], "O92": [2.95, 1.44], "In26": [-4.45, -0.23, 3.45], "O198": [-3.52, -2.19, 4.02], "In28": [4.39, 2.52, 3.11], "O214": [-5.48, 1.96, 1.45], "O93": [5.5, -1.3, 2.06], "O116": [-1.41, -4.44, 4.02], "In19": [0.74, -4.14, 4.57], "O76": [4.81, 0.86, 4.22], "O87": [-4.08, 0.21, 5.56], "O128": [4.57, -3.71, 3.72], "O77": [4.03, 4.12, 4.42]}}, "higher_forms_without_the_electronic_search": {"r²SCAN": [{"eV_higher": 0.7, "net_spin_moment_mu_B": 0, "new_bonds_angstrom": {"Ga11–O264": 2.12, "In23–O127": 2.32, "In33–O242": 2.34, "Zn44–O104": 2.16, "O69–C271": 1.29, "O93–Al170": 1.76, "O123–Al191": 1.98, "O123–C271": 1.24, "O134–Al171": 1.98, "Al144–O211": 2.11, "Al144–O221": 1.93, "Al147–O259": 1.94, "Al151–O270": 2.0, "Al162–O223": 1.95, "Al190–O211": 2.07, "O269–C271": 1.29}, "broken_bonds_angstrom": {"Ga5–O96": 2.72, "In12–O259": 2.69, "In26–O69": 2.74, "In33–O67": 3.3, "Zn44–O264": 2.62, "Zn48–O93": 3.45, "O89–Al143": 2.83, "O123–Al142": 3.86, "O123–Al162": 3.34, "O123–Al175": 2.33, "O134–Al179": 2.66, "O139–Al151": 3.12, "Al144–O269": 3.13, "Al145–O211": 2.87, "Al150–O236": 2.42, "Al176–O223": 2.84, "Al187–O249": 2.56}}, {"eV_higher": 0.92, "net_spin_moment_mu_B": 0, "new_bonds_angstrom": {"In9–O121": 2.14, "In23–O127": 2.26, "In27–O96": 2.46, "In27–O120": 2.49, "In33–O242": 2.32, "In34–O110": 2.41, "Zn48–O67": 2.02, "O69–C271": 1.38, "O93–Al170": 1.79, "O118–C271": 1.39, "O123–C271": 1.34, "O134–Al171": 2.07, "O139–Al175": 2.1, "Al162–O223": 1.9, "O269–C271": 1.52}, "broken_bonds_angstrom": {"In9–O96": 3.21, "In9–O97": 2.87, "In26–O69": 2.68, "In28–O94": 3.3, "In33–O67": 3.31, "In34–O121": 4.29, "Zn46–O92": 2.88, "Zn48–O93": 3.73, "O118–Al143": 3.3, "O123–Al142": 3.06, "O123–Al162": 2.77, "O124–Al152": 2.61, "Al162–O269": 2.65, "Al165–O222": 2.87, "Al176–O223": 2.78, "Al187–O249": 2.63}}]}}, {"charge": "+3", "formation_energy_eV": {"HSE06": -3.42, "HISS": -5.02, "r²SCAN": -0.66}, "in_HSE06": {"net_spin_moment_mu_B": 1, "atoms": [{"atom": "C271", "bonds_angstrom": {"O123": 1.331, "O69": 1.332, "O269": 1.435}, "bond_angles_degrees": [104.9, 111.5, 121.4], "iao_charge": 0.48}, {"atom": "In26", "bonds_angstrom": {"O80": 2.068, "O93": 2.082, "O76": 2.154, "O87": 2.274, "O198": 2.284}, "iao_charge": 1.23, "iao_charge_in_the_clean_stack": 1.22}, {"atom": "O69", "bonds_angstrom": {"C271": 1.332, "Al170": 2.037, "In27": 2.279}, "bond_angles_degrees": [91.9, 109.0, 118.0], "iao_charge": -0.55, "iao_charge_in_the_clean_stack": -0.86}, {"atom": "In33", "bonds_angstrom": {"O237": 2.111, "O247": 2.153, "O75": 2.155, "O242": 2.208, "O127": 2.278}, "iao_charge": 1.15, "iao_charge_in_the_clean_stack": 1.14}, {"atom": "O67", "bonds_angstrom": {"Ga20": 1.948, "Zn48": 2.043, "In34": 2.224, "In21": 2.264}, "bond_angles_degrees": [80.3, 87.8, 94.3, 105.6, 154.3, 156.8], "iao_charge": -0.92, "iao_charge_in_the_clean_stack": -0.84}, {"atom": "O243", "bonds_angstrom": {"Zn50": 1.971, "In17": 2.16, "In34": 2.186}, "bond_angles_degrees": [94.1, 94.1, 139.4], "iao_charge": -0.98, "iao_charge_in_the_clean_stack": -0.93}, {"atom": "Zn48", "bonds_angstrom": {"O121": 1.916, "O247": 1.976, "O67": 2.043, "O76": 2.188}, "bond_angles_degrees": [78.8, 102.0, 107.6, 107.8, 113.1, 133.2], "iao_charge": 1.52, "iao_charge_in_the_clean_stack": 1.52}, {"atom": "O93", "bonds_angstrom": {"Al170": 1.774, "In26": 2.082, "In9": 2.164}, "bond_angles_degrees": [97.1, 118.8, 138.9], "iao_charge": -0.86, "iao_charge_in_the_clean_stack": -0.98}], "new_bonds_angstrom": {"In23–O127": 2.29, "In33–O242": 2.21, "Zn48–O67": 2.04, "O69–C271": 1.33, "O93–Al170": 1.77, "O123–C271": 1.33, "Al162–O223": 2.05, "O269–C271": 1.43}, "broken_bonds_angstrom": {"In26–O69": 2.9, "In33–O67": 3.48, "In33–O243": 2.86, "Zn48–O93": 3.66, "O89–Al143": 2.74, "O123–Al142": 2.78, "Al165–O222": 2.63, "Al176–O223": 2.55}, "largest_move_of_a_host_atom_angstrom": {"within 5 Å": 1.11, "beyond": 0.89}, "hirshfeld_spins": {"C271": 0.47, "O123": 0.14, "O69": 0.11, "O269": 0.07}, "hyperfine_couplings_MHz": [{"atom": "C271", "isotope": "C-13", "isotropic": 357.2, "principal_values": [297.0, 297.7, 477.0]}, {"atom": "O123", "isotope": "O-17", "isotropic": -30.3, "principal_values": [-79.6, -5.9, -5.4]}, {"atom": "O69", "isotope": "O-17", "isotropic": -22.2, "principal_values": [-58.6, -4.4, -3.8]}, {"atom": "O269", "isotope": "O-17", "isotropic": -31.7, "principal_values": [-55.3, -20.4, -19.5]}], "localised_orbitals": [{"eV": 0.31, "spin": "up", "filling": 1.0, "share_on_the_near_atoms": 0.94, "largest_shares": {"C271": 0.42, "O123": 0.16, "O69": 0.14, "O269": 0.08}}, {"eV": 3.56, "spin": "down", "filling": 0.0, "share_on_the_near_atoms": 0.78, "largest_shares": {"C271": 0.37, "O123": 0.1, "O69": 0.07}}], "included_correction_for_periodic_images_eV": 0.93, "near_atoms_angstrom": {"O73": [0.34, 0.09, -0.09], "Al166": [-0.56, 1.55, -0.03], "Al160": [1.94, -0.49, -0.03], "O255": [-0.31, -1.63, -2.07], "O139": [-1.21, 1.77, -1.66], "O123": [-2.61, -0.32, -0.84], "O209": [-1.86, 1.84, 1.09], "O208": [0.69, 2.77, 0.44], "O135": [0.92, 1.06, 2.56], "Al191": [-0.52, -2.8, -0.74], "O89": [2.15, -1.39, 1.47], "Al175": [-1.69, -0.6, -2.48], "O194": [2.92, 0.92, 0.44], "Al181": [1.9, 1.97, 1.46], "C271": [-2.86, -1.42, -0.13], "O244": [2.48, -1.43, -1.46], "Ga5": [1.19, -0.77, 2.98], "O69": [-3.15, -1.35, 1.17], "In27": [-1.85, -2.53, 2.63], "O269": [-3.91, -2.2, -0.7], "O80": [-3.34, 1.44, 3.03], "In9": [3.54, -2.72, 2.35], "O121": [1.96, -0.6, 4.67], "Al170": [-4.91, -2.34, 0.9], "O198": [-3.52, 3.96], "In26": [-4.61, -0.16, 3.38], "O93": [5.27, -1.44, 2.18], "O76": [4.81, 1.04, 4.22], "Zn48": [3.74, -0.49, 5.37], "In34": [1.6, 0.72, 6.61], "O87": [-4.05, 0.3, 5.54], "O67": [3.8, 1.05, 6.71], "O243": [2.12, -1.18, 7.54], "O247": [4.95, -1.81, 6.21], "Ga20": [-5.46, 1.53, 5.98], "In17": [1.52, -3.26, 7.48], "O127": [-4.01, -1.34, 8.27], "Zn50": [1.12, -0.8, 9.2], "In33": [4.78, -1.86, 8.35], "In21": [4.17, 2.06, 8.7], "O75": [3.28, -3.38, 8.68], "O237": [4.75, -0.06, 9.45], "O242": [-5.25, -3.68, 9.14]}}, "change of HSE06's formation energy in a cell of twice the area, eV": 0.06, "higher_forms_without_the_electronic_search": {"HSE06": [{"eV_higher": 0.16, "net_spin_moment_mu_B": 1, "new_bonds_angstrom": {"In23–O127": 2.28, "In33–O242": 2.24, "Zn46–O77": 2.24, "Zn48–O67": 2.05, "O69–C271": 1.22, "O93–Al170": 1.76, "O123–C271": 1.25}, "broken_bonds_angstrom": {"Ga5–O96": 2.52, "In22–O77": 2.59, "In26–O69": 2.97, "In33–O67": 3.44, "Zn48–O93": 3.76, "O69–Al170": 2.75, "O89–Al143": 2.91, "O123–Al142": 2.71, "O123–Al162": 2.6, "Al165–O222": 2.49, "Al176–O223": 2.6}}], "r²SCAN": [{"eV_higher": 0.05, "net_spin_moment_mu_B": 1, "new_bonds_angstrom": {"In23–O127": 2.29, "Zn46–O77": 2.29, "Zn48–O67": 2.07, "O69–C271": 1.23, "O93–Al170": 1.77, "O123–C271": 1.25, "O134–Al171": 2.1, "Al162–O223": 2.09}, "broken_bonds_angstrom": {"In26–O69": 2.96, "In33–O67": 3.34, "Zn46–O136": 2.5, "Zn48–O93": 3.68, "O89–Al143": 2.81, "O123–Al142": 2.69, "Al165–O222": 2.55, "Al176–O223": 2.59}}]}}, {"charge": "+2", "formation_energy_eV": {"HSE06": -2.42, "HISS": -3.48, "r²SCAN": -0.57}, "in_HSE06": {"net_spin_moment_mu_B": 0, "atoms": [{"atom": "C271", "bonds_angstrom": {"O69": 1.278, "O123": 1.315, "Al191": 2.11}, "bond_angles_degrees": [116.4, 117.8, 125.7], "iao_charge": 0.31}, {"atom": "In26", "bonds_angstrom": {"O93": 2.06, "O80": 2.063, "O76": 2.164, "O198": 2.284, "O87": 2.311}, "iao_charge": 1.22, "iao_charge_in_the_clean_stack": 1.22}, {"atom": "O69", "bonds_angstrom": {"C271": 1.278, "In27": 2.261}, "bond_angles_degrees": [114.0], "iao_charge": -0.49, "iao_charge_in_the_clean_stack": -0.86}, {"atom": "In33", "bonds_angstrom": {"O237": 2.112, "O247": 2.149, "O75": 2.166, "O242": 2.312, "O243": 2.434, "O127": 2.452}, "iao_charge": 1.14, "iao_charge_in_the_clean_stack": 1.14}, {"atom": "O67", "bonds_angstrom": {"Ga20": 1.943, "Zn48": 2.074, "In34": 2.188, "In21": 2.279}, "bond_angles_degrees": [80.7, 86.5, 94.8, 105.0, 154.3, 159.2], "iao_charge": -0.92, "iao_charge_in_the_clean_stack": -0.84}, {"atom": "Zn48", "bonds_angstrom": {"O121": 1.916, "O247": 1.977, "O67": 2.074, "O76": 2.103}, "bond_angles_degrees": [80.3, 100.2, 104.7, 110.4, 116.1, 130.1], "iao_charge": 1.52, "iao_charge_in_the_clean_stack": 1.52}, {"atom": "O93", "bonds_angstrom": {"Al170": 1.778, "In26": 2.06, "In9": 2.244}, "bond_angles_degrees": [92.8, 128.6, 135.7], "iao_charge": -0.86, "iao_charge_in_the_clean_stack": -0.98}, {"atom": "Al170", "bonds_angstrom": {"O269": 1.75, "O93": 1.778, "O252": 1.803, "O97": 1.81}, "bond_angles_degrees": [95.9, 96.1, 99.4, 101.6, 108.7, 144.9], "iao_charge": 1.29, "iao_charge_in_the_clean_stack": 1.31}], "new_bonds_angstrom": {"In23–O127": 2.27, "In33–O242": 2.31, "Zn48–O67": 2.07, "O69–C271": 1.28, "O93–Al170": 1.78, "O123–C271": 1.32, "O134–Al171": 2.12, "Al162–O223": 2.22, "Al191–C271": 2.11}, "broken_bonds_angstrom": {"In26–O69": 3.09, "In33–O67": 3.34, "Zn48–O93": 3.71, "O69–Al170": 2.56, "O89–Al143": 2.89, "O123–Al142": 2.71, "O123–Al162": 2.43, "Al165–O222": 2.59, "Al176–O223": 2.34}, "largest_move_of_a_host_atom_angstrom": {"within 5 Å": 1.27, "beyond": 0.71}, "localised_orbitals": [{"eV": -0.28, "spin": "both", "filling": 1.0, "share_on_the_near_atoms": 0.91, "largest_shares": {"C271": 0.34, "O69": 0.18, "O123": 0.13, "Al191": 0.07}}], "included_correction_for_periodic_images_eV": 0.38, "near_atoms_angstrom": {"O73": [0.34, 0.1, -0.06], "Al166": [-0.55, 1.57, -0.04], "Al160": [1.95, -0.46, -0.03], "C271": [-2.11, -1.2, -0.05], "O123": [-2.48, -0.31, -0.94], "O255": [-0.3, -1.65, -2.14], "O139": [-1.16, 1.88, -1.66], "Al191": [-0.67, -2.63, -0.61], "O209": [-1.86, 1.84, 1.08], "O208": [0.68, 2.78, 0.46], "O135": [0.93, 1.09, 2.59], "O89": [2.21, -1.3, 1.52], "O194": [2.89, 0.98, 0.41], "Al181": [1.89, 2.0, 1.47], "O69": [-1.17, 1.07], "O244": [2.45, -1.43, -1.45], "Al175": [-1.71, -0.73, -2.61], "Ga5": [1.23, -0.74, 3.02], "In27": [-2.5, 2.66], "O80": [-3.33, 1.48, 3.02], "O269": [-4.26, -2.25, -0.89], "In9": [3.57, -2.72, 2.25], "O121": [2.0, -0.54, 4.72], "O97": [4.43, 0.16], "Al170": [-4.97, 0.7], "In26": [-4.58, -0.14, 3.32], "O198": [-3.5, -2.05, 3.95], "O93": [5.41, -1.44, 2.09], "O252": [-4.33, -3.84, 1.51], "O76": [4.84, 1.05, 4.21], "Zn48": [3.83, -0.44, 5.28], "O87": [-4.04, 0.32, 5.52], "In34": [1.7, 0.72, 6.62], "O67": [3.86, 1.06, 6.71], "O243": [2.32, -1.21, 7.63], "O247": [4.96, -1.8, 6.17], "Ga20": [-5.41, 1.56, 5.98], "O127": [-4.0, -1.33, 8.26], "In33": [-1.79, 8.29], "In21": [4.2, 8.72], "O75": [3.25, -3.44, 8.72], "O237": [4.75, -0.04, 9.46], "O242": [-5.27, -3.62, 9.12]}}, "change of HSE06's formation energy in a cell of twice the area, eV": 0.06, "higher_forms_without_the_electronic_search": {"r²SCAN": [{"eV_higher": 0.05, "net_spin_moment_mu_B": 0, "new_bonds_angstrom": {"Zn48–O67": 2.13, "O69–C271": 1.29, "O93–Al170": 1.81, "O123–C271": 1.32, "O134–Al171": 2.15, "Al191–C271": 2.12}, "broken_bonds_angstrom": {"In26–O69": 3.14, "Zn48–O93": 3.5, "O69–Al170": 2.37, "O89–Al143": 2.72, "O123–Al162": 2.34}}, {"eV_higher": 0.37, "net_spin_moment_mu_B": 0, "new_bonds_angstrom": {"In23–O127": 2.33, "Zn46–O77": 2.2, "Zn48–O67": 2.06, "O69–C271": 1.33, "O93–Al170": 1.81, "O123–C271": 1.28, "O134–Al171": 2.09, "Al162–O223": 1.98}, "broken_bonds_angstrom": {"In26–O69": 2.68, "In33–O67": 3.36, "In33–O243": 2.52, "Zn46–O136": 2.75, "Zn48–O93": 3.53, "Zn49–O88": 2.68, "O89–Al143": 2.82, "O94–Al148": 3.12, "O123–Al142": 3.16, "O123–Al162": 2.75, "O124–Al155": 2.72, "Al165–O222": 2.57, "Al176–O223": 2.78}}, {"eV_higher": 0.41, "net_spin_moment_mu_B": 0, "new_bonds_angstrom": {"Zn46–O77": 2.22, "Zn48–O67": 2.12, "O69–C271": 1.33, "O93–Al170": 1.82, "O123–C271": 1.28, "O134–Al171": 2.09, "Al162–O223": 1.98}, "broken_bonds_angstrom": {"Zn46–O136": 2.71, "Zn48–O93": 3.33, "Zn49–O88": 2.66, "O89–Al143": 2.74, "O94–Al148": 3.1, "O123–Al142": 3.18, "O124–Al155": 2.68, "Al165–O222": 2.55, "Al176–O223": 2.79}}, {"eV_higher": 0.48, "net_spin_moment_mu_B": 0, "new_bonds_angstrom": {"Zn48–O67": 2.16, "O69–C271": 1.34, "O123–Al191": 2.07, "O123–C271": 1.28, "O139–Al175": 2.07, "Al162–O223": 1.98, "Al162–C271": 2.34}, "broken_bonds_angstrom": {"In26–O69": 2.72, "Zn48–O93": 3.27, "O89–Al143": 2.62, "O123–Al142": 3.71, "O123–Al162": 3.02, "Al150–O236": 2.41, "Al176–O223": 2.91}}, {"eV_higher": 0.83, "net_spin_moment_mu_B": 0, "new_bonds_angstrom": {"In23–O127": 2.26, "In33–O242": 2.31, "O69–C271": 1.26, "O93–Al170": 1.8, "O118–C271": 1.33, "Al191–C271": 2.0}, "broken_bonds_angstrom": {"In26–O69": 3.61, "In33–O67": 3.31, "In33–O127": 2.52, "Zn48–O93": 3.81, "O69–Al170": 2.74, "O89–Al143": 2.72, "O118–Al191": 2.62, "Al165–O222": 2.61}}, {"eV_higher": 1.92, "net_spin_moment_mu_B": 0, "new_bonds_angstrom": {"Ga15–O203": 2.25, "Zn46–O77": 2.13, "Zn46–O128": 2.28, "O73–C271": 1.12, "O86–Al185": 2.07, "O108–Al166": 1.87, "O134–Al171": 2.14, "Al160–C271": 2.1}, "broken_bonds_angstrom": {"Zn46–O136": 2.93, "O73–Al160": 3.17, "O73–Al166": 3.04}}, {"eV_higher": 2.15, "net_spin_moment_mu_B": 0, "new_bonds_angstrom": {"Ga15–O203": 2.14, "Zn46–O77": 2.14, "Zn46–O128": 2.26, "O71–Al191": 1.86, "O118–C271": 1.15, "O134–Al171": 2.13}, "broken_bonds_angstrom": {"In26–O198": 2.8, "In27–O118": 2.78, "Zn46–O136": 2.93, "O118–Al143": 2.96, "O118–Al191": 2.72}}]}}, {"charge": "+1", "formation_energy_eV": {"HSE06": 2.25, "HISS": 1.92, "r²SCAN": 3.05}, "in_HSE06": {"net_spin_moment_mu_B": 1, "atoms": [{"atom": "C271", "bonds_angstrom": {"O73": 1.18, "Al160": 2.072, "Al166": 2.341}, "bond_angles_degrees": [105.0, 126.5, 128.1], "iao_charge": -0.02}, {"atom": "O73", "bonds_angstrom": {"C271": 1.18}, "iao_charge": -0.21, "iao_charge_in_the_clean_stack": -0.95}, {"atom": "Al160", "bonds_angstrom": {"O89": 1.749, "O194": 1.76, "O244": 1.761, "C271": 2.072}, "bond_angles_degrees": [98.7, 100.6, 106.8, 107.7, 118.5, 122.6], "iao_charge": 1.24, "iao_charge_in_the_clean_stack": 1.33}, {"atom": "Al166", "bonds_angstrom": {"O209": 1.729, "O139": 1.734, "O208": 1.765, "O108": 2.092, "C271": 2.341}, "iao_charge": 1.26, "iao_charge_in_the_clean_stack": 1.33}], "new_bonds_angstrom": {"O73–C271": 1.18, "O86–Al185": 2.07, "O108–Al166": 2.09, "O134–Al171": 2.16, "Al160–C271": 2.07, "Al166–C271": 2.34}, "broken_bonds_angstrom": {"O73–Al160": 2.93, "O73–Al166": 2.88}, "largest_move_of_a_host_atom_angstrom": {"within 5 Å": 1.5, "beyond": 0.25}, "hirshfeld_spins": {"C271": 0.35, "O73": 0.32, "Al160": 0.1, "Al166": 0.08}, "hyperfine_couplings_MHz": [{"atom": "Al160", "isotope": "Al-27", "isotropic": 244.5, "principal_values": [228.5, 228.8, 276.1]}, {"atom": "O73", "isotope": "O-17", "isotropic": -29.7, "principal_values": [-149.8, 29.3, 31.5]}, {"atom": "C271", "isotope": "C-13", "isotropic": 4.2, "principal_values": [-39.3, -35.4, 87.3]}, {"atom": "Al166", "isotope": "Al-27", "isotropic": 62.2, "principal_values": [52.3, 52.5, 81.8]}], "localised_orbitals": [{"eV": 1.23, "spin": "up", "filling": 1.0, "share_on_the_near_atoms": 0.96, "largest_shares": {"C271": 0.4, "O73": 0.27, "Al160": 0.09, "Al166": 0.06}}, {"eV": 4.03, "spin": "down", "filling": 0.0, "share_on_the_near_atoms": 0.91, "largest_shares": {"C271": 0.34, "O73": 0.26, "Al160": 0.11, "Al166": 0.08}}, {"eV": 4.69, "spin": "up", "filling": 0.0, "share_on_the_near_atoms": 0.75, "largest_shares": {"C271": 0.39, "O73": 0.17}}, {"eV": 4.96, "spin": "down", "filling": 0.0, "share_on_the_near_atoms": 0.52, "largest_shares": {"C271": 0.27, "O73": 0.12}}], "included_correction_for_periodic_images_eV": 0.12, "near_atoms_angstrom": {"C271": [-0.04, 0.32, 0.09], "O73": [-1.01, -0.26, 0.44], "Al160": [1.88, -0.47, -0.04], "O255": [-0.35, -1.61, -1.96], "Al166": [-0.71, 2.55, -0.15], "O135": [0.82, 0.98, 2.37], "O89": [1.85, -1.59, 1.3], "O139": [-1.12, 2.0, -1.74], "O194": [2.78, 0.96, 0.47], "Al191": [-0.58, -2.92, -0.77], "O244": [2.44, -1.36, -1.45], "Al181": [2.09, 1.48], "O209": [-1.9, 2.34, 1.09], "Al175": [-1.78, -0.74, -2.66], "O208": [0.82, 3.15, 0.49], "Ga5": [1.07, -0.89], "O123": [-2.91, 0.08, -1.59], "O108": [-0.79, 4.5, -0.89]}}, "change of HSE06's formation energy in a cell of twice the area, eV": -0.09, "higher_forms_without_the_electronic_search": {"HSE06": [{"eV_higher": 0.19, "net_spin_moment_mu_B": 1, "new_bonds_angstrom": {"O71–Al191": 2.0, "O118–C271": 1.23, "O134–Al171": 2.12, "Al191–C271": 2.11}, "broken_bonds_angstrom": {"In26–O198": 3.25, "O118–Al191": 2.87}}], "r²SCAN": [{"eV_higher": 0.18, "net_spin_moment_mu_B": 1, "new_bonds_angstrom": {"O71–Al191": 2.0, "O118–C271": 1.24, "O134–Al171": 2.2, "Al191–C271": 2.1}, "broken_bonds_angstrom": {"O118–Al191": 2.87}}]}}, {"charge": "0", "in_HSE06": {"net_spin_moment_mu_B": 0, "atoms": [{"atom": "C271", "bonds_angstrom": {"O73": 1.271, "Al166": 1.98, "Al160": 2.0}, "bond_angles_degrees": [116.2, 117.0, 126.7], "iao_charge": -0.21}, {"atom": "O73", "bonds_angstrom": {"C271": 1.271, "Al191": 1.871}, "bond_angles_degrees": [120.1], "iao_charge": -0.41, "iao_charge_in_the_clean_stack": -0.95}, {"atom": "Al160", "bonds_angstrom": {"O89": 1.757, "O244": 1.761, "O194": 1.771, "C271": 2.0}, "bond_angles_degrees": [98.8, 103.4, 103.8, 111.7, 118.0, 118.5], "iao_charge": 1.2, "iao_charge_in_the_clean_stack": 1.33}, {"atom": "Al166", "bonds_angstrom": {"O209": 1.723, "O139": 1.736, "O208": 1.792, "C271": 1.98}, "bond_angles_degrees": [102.4, 104.6, 109.1, 109.6, 112.4, 117.8], "iao_charge": 1.23, "iao_charge_in_the_clean_stack": 1.33}], "new_bonds_angstrom": {"O73–Al191": 1.87, "O73–C271": 1.27, "Al160–C271": 2.0, "Al166–C271": 1.98}, "broken_bonds_angstrom": {"O73–Al160": 2.81, "O73–Al166": 2.78}, "largest_move_of_a_host_atom_angstrom": {"within 5 Å": 1.66, "beyond": 0.2}, "localised_orbitals": [{"eV": 1.44, "spin": "both", "filling": 1.0, "share_on_the_near_atoms": 0.95, "largest_shares": {"C271": 0.38, "O73": 0.27, "Al160": 0.09, "Al166": 0.09}}, {"eV": 4.53, "spin": "both", "filling": 0.0, "share_on_the_near_atoms": 0.85, "largest_shares": {"C271": 0.47, "O73": 0.18}}], "included_correction_for_periodic_images_eV": 0.0, "near_atoms_angstrom": {"C271": [0.0, 0.0, 0.0], "O73": [-0.86, -0.93, 0.15], "Al166": [-0.71, 1.85, -0.03], "Al160": [1.92, -0.54, -0.05], "O135": [0.75, 0.87, 2.38], "O255": [-0.31, -1.55, -2.18], "Al191": [-0.58, -2.6, -0.63], "O89": [1.94, -1.6, 1.35], "O139": [-1.1, 2.07, -1.71], "O194": [2.78, 0.91, 0.5], "O208": [0.67, 2.87, 0.48], "O209": [-1.98, 2.0, 1.11], "Al181": [1.79, 1.97, 1.52], "O244": [2.51, -1.37, -1.5], "O123": [-2.86, 0.15, -1.6], "Ga5": [1.04, -0.99, 2.97], "Al175": [-1.76, -0.67, -2.72]}}, "change of HSE06's formation energy in a cell of twice the area, eV": -0.07, "higher_forms_without_the_electronic_search": {"r²SCAN": [{"eV_higher": 0.38, "net_spin_moment_mu_B": 0, "new_bonds_angstrom": {"In27–C271": 2.18, "O118–C271": 1.27, "Al191–C271": 2.02}, "broken_bonds_angstrom": {"In27–O116": 2.6, "O118–Al191": 2.65}}]}}], "charges_tried_and_not_held": {"r²SCAN": {"−1": "an electron lay in the stack's own empty states, wholly or in part", "−2": "an electron lay in the stack's own empty states, wholly or in part"}}, "agreement_of_the_functionals": {"formation_energies_of_one_sign": "5 of 5"}, "run_times": ["r²SCAN relaxation in our DFT code (270 atoms): 64 s on 16 vCPUs (AMD EPYC).", "search of the defect's forms with the learned potential PET-MAD, 2 runs (271 atoms): 785 to 1,293 s each on 16 vCPUs (AMD EPYC).", "r²SCAN single point with a search for lower states in our DFT code (270 atoms): 129 s on 16 vCPUs (AMD EPYC).", "r²SCAN rough single points on the proposed forms in our DFT code, 8 runs (271 atoms): 153 to 344 s each on 16 vCPUs (AMD EPYC 9755, Intel Xeon 6975P-C, Intel Xeon Platinum 8259CL).", "r²SCAN relaxation in our DFT code, 38 runs (270 to 271 atoms): 13 to 34 s each on one H100.", "relaxations with a learned potential, and not DFT, 10 runs (271 atoms): 14 to 24 s each on one shared H100.", "r²SCAN single point with a search for lower states in our DFT code, 8 runs (271 atoms): 13 to 20 s each on one H100.", "HSE06 relaxation in our DFT code, 2 runs (270 to 540 atoms): 25 to 32 s each on one H200.", "HSE06 single point with a search for lower states in our DFT code (270 atoms): 598 s on 32 vCPUs (AMD EPYC).", "HSE06 relaxation in our DFT code, 12 runs (271 to 541 atoms): 21 to 127 s each on one H100.", "HSE06 single point with a search for lower states in our DFT code, 9 runs (271 atoms): 39 to 231 s each on one H100.", "HISS single point with a search for lower states in our DFT code, 5 runs (271 atoms): 51 to 74 s each on one H100.", "HISS single point with a search for lower states in our DFT code (270 atoms): 909 s on 32 vCPUs (Intel Xeon).", "TASK single point with a search for lower states in our DFT code, 5 runs (271 atoms): 13 to 19 s each on one H100.", "TASK single point with a search for lower states in our DFT code (270 atoms): 136 s on 16 vCPUs (AMD EPYC)."]}